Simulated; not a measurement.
{"formula": "Cs2SbBr6Cl", "space_group": "Fm-3m", "property": "band gap", "method": {"name": "HSE06, without phonons or spin–orbit coupling, but for the values that name the coupling", "program": "dft", "known_error": "In our tests on 31 oxides and halides of Zn, Cd, Ga, In, Ge, Sn or Sb, HSE06's gap was nearly always narrower than the measured one, by 0.55 eV on average."}, "notes": ["The change that spin–orbit coupling makes to the gap is from HSE06 made self-consistent with it."], "values": {"band_gap_eV": 0.85, "gap_type": "indirect", "valence_top_at": "L", "conduction_bottom_at": "Γ", "least_direct_gap_eV": 1.65, "least_direct_gap_at": "X", "band_gap_with_spin_orbit_eV": 0.86, "least_direct_gap_with_spin_orbit_eV": 1.65}, "structure": {"cell": {"a": 11.29}, "sites": [["Cs", "8c", 0.25, 0.25, 0.25], ["Sb", "4a", 0, 0, 0], ["Br", "24e", 0.2319, 0, 0], ["Cl", "4b", 0.5, 0.5, 0.5]], "relaxed_in": "r²SCAN+rVV10", "starting_structure": "a calculated one from the Alexandria database"}, "ground_state": {"method": "r²SCAN+rVV10", "program": "dft", "energy_above_hull_meV_per_atom": 80, "band_gap_eV": 0.46, "band_gap_with_spin_orbit_eV": 0.47, "magnetic_order": "none"}, "run_times": {"this_property": ["HSE06 single point with band energies, 2 runs (10 atoms): 12 s (16 k-points, bands at 1 k-point) and 33 s (4×4×4 k-mesh, bands at 2 k-points) on 16 vCPUs (Intel Xeon).", "HSE06+SOC single point with band energies (10 atoms, 16 k-points, bands at 1 k-point): 66 s on 16 vCPUs (Intel Xeon).", "Together these used 30 vCPU-minutes."]}}